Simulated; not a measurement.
{"formula": "NiPd5Se", "space_group": "P4/mmm", "property": "plasma frequency and Fermi velocity", "method": {"name": "r²SCAN", "program": "The DFT code and BoltzTraP2 26.3.1", "known_error": "In our tests on 28 metals, its plasma frequencies missed the measured ones by 13% in the median and were mostly too high, most of all in the magnets Fe and FeSn, at 1.7 and 2.6 times the measured."}, "notes": ["BoltzTraP2 interpolated the bands from 2880 irreducible k-points. The sums over the Fermi surface are at 300 K, without spin–orbit coupling, averaged over magnetic domains. The plasma frequency is Drude's, unscreened. All electrons are taken to have one mean free path λ, which isn't calculated. Correlations that make electrons heavier are left out.", "These are the figures of the magnetic order that is given, and can change much with that order.", "The remaining notes are on the crystal's structure and ground state.", "r²SCAN can give a metal moments that are too large, or that the real one lacks, and can choose the wrong order."], "caution": "The crystal's structure or ground state is in some doubt; see the notes after the results.", "structure": {"cell": {"a": 3.941, "c": 7.016}, "sites": [["Ni", "1a", 0, 0, 0], ["Pd", "1c", 0.5, 0.5, 0], ["Pd", "4i", 0, 0.5, 0.2682], ["Se", "1d", 0.5, 0.5, 0.5]], "relaxed_in": "r²SCAN", "starting_structure": "a calculated one from the Alexandria database"}, "values": {"plasma_frequency_eV": 2.81, "rms_fermi_velocity_1e5_m_per_s": 3.4, "resistivity_times_mean_free_path_1e-16_ohm_m2": 24.6, "lowest_plasma_frequency_eV": 2.51, "highest_plasma_frequency_eV": 3.32, "resistivity_times_mean_free_path_along_best_axis_1e-16_ohm_m2": 20.5, "resistivity_times_mean_free_path_along_worst_axis_1e-16_ohm_m2": 27.3}, "ground_state": {"method": "r²SCAN", "program": "dft", "energy_above_hull_meV_per_atom": 39, "magnetic_order": "antiferromagnetic", "kind_of_order_is_decided_in_this_method": false}, "notes_on_the_results": {"notes": ["The plasma frequency is 2.51 eV in the ab plane and 3.32 along c, with a root mean square of 2.81. On their own k-mesh, these sums have 0.41 states per eV and atom at the Fermi level.", "The resistivity times λ is 27.3 × 10⁻¹⁶ Ω m² in the ab plane and 20.5 along c, with a harmonic mean of 24.6.", "The remaining notes are on the crystal's structure and ground state.", "The magnetic order is undecided, since the lowest states are too close to rank with confidence.", "In its magnetic order, a distortion strains the crystal by up to 0.7% and shifts atoms by up to 0.02 Å, which is averaged out in the structure that is given."]}, "run_times": {"this_property": ["r²SCAN single point with band energies, 21 runs (14 atoms, 400 k-points, spin-polarised): from 53 s (bands at 75 k-points) to 1.8 min (bands at 320 k-points) on 16 vCPUs (AMD EPYC), summing to 25 min.", "BoltzTraP2, band interpolation and Boltzmann transport, 5 runs (14 atoms): from 4 s (18 bands, 75 irreducible k-points) to 59 s (20 bands, 2,880 irreducible k-points) on 4 vCPUs (AMD EPYC), summing to 87 s.", "Together these used 6.8 vCPU-hours."]}}